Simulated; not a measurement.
{"formula": "KTl4F12", "space_group": "Im-3", "property": "relaxed structure and formation energy", "method": {"name": "r²SCAN", "program": "our DFT code", "known_error": "On oxides and halides in our tests, it missed measured formation enthalpies by 0.07 eV per atom and volumes by 1% on average. Its competing phases and elements may have used any of our builds. Put on one zero, their energies agreed within 0.13 meV per atom in nine of ten, but about one magnetic run in fifty ended in another state."}, "notes": ["The values with spin–orbit coupling rest on a further run, with no atom moved. All the others leave it out. In our tests on six compounds, our DFT code and VASP differed by 0.01 eV per atom on average in the coupling's effect on the formation energy.", "The hull is built from a list of measured and predicted phases of these elements, in the same method. Most of those were relaxed by a learned potential and then loosely by DFT, which in a few left the potential's cell as it was.", "Without spin–orbit coupling, which lowers free atoms of Tl, Pb, Bi and Po, the cohesive energy is too high.", "The states at the Fermi level are averaged over about 0.1 eV.", "The formation energy is relative to bcc K, hcp Tl and F₂ molecules.", "Our list of phases has no other structure of this formula, so none was compared."], "caution": "Some of these results are doubtful; see the notes after them.", "structure": {"cell": {"a": 8.704}, "sites": [["K", "2a", 0, 0, 0], ["Tl", "8c", 0.25, 0.25, 0.25], ["F", "24g", 0, 0.2127, 0.2593]], "relaxed_in": "r²SCAN", "before_relaxation": {"source": "a calculated one from the Alexandria database", "space_group": "Im-3", "cell": {"a": 8.781}, "sites": [["K", "2a", 0, 0, 0], ["Tl", "8c", 0.25, 0.25, 0.25], ["F", "24g", 0, 0.2068, 0.2657]]}}, "values": {"formation_energy_eV_per_atom": -2.094, "energy_above_hull_meV_per_atom": 74, "cohesive_energy_eV_per_atom": 3.26, "band_gap_eV": 0.0, "states_at_fermi_level_per_eV_per_atom": 0.07, "unenhanced_sommerfeld_coefficient_mJ_per_K2_per_mol_of_atoms": 0.16, "density_g_per_cm3": 5.46, "volume_Å3_per_atom": 19.39, "magnetic_order": "none", "formation_energy_with_spin_orbit_eV_per_atom": -2.061, "band_gap_with_spin_orbit_eV": 0.0, "states_at_fermi_level_with_spin_orbit_per_eV_per_atom": 0.07, "dimensions_of_bonding": 3, "is_polar": false, "nearest_neighbours_Å": {"Tl–F": 2.2, "K–F": 2.92}, "neighbours": {"K": "12 F at 2.92 Å", "Tl": "6 F at 2.20 Å [TlF₆ octahedron, angles 84 to 96°]", "F": "2 Tl at 2.20 Å (162° apart) and 1 K at 2.92 Å"}, "shortest_distances_of_other_pairs_Å": {"K–Tl": 3.77}, "lowest_mixture_of_other_formulas": [{"formula": "KTl2F7", "space_group": "C2/m", "share_of_atoms": 0.588, "formation_energy_eV_per_atom": -2.268, "structure_is_by_analogy": true}, {"formula": "Tl2F5", "space_group": "P6_3mc", "share_of_atoms": 0.412, "formation_energy_eV_per_atom": -2.025, "structure_is_by_analogy": true}], "energy_above_that_mixture_meV_per_atom": 74}, "notes_on_the_results": {"notes": ["DFT reaches this structure both by itself and after a learned potential has taken the relaxation's first steps. No distortion of lower symmetry was looked for, except any that an order of spins or orbitals brings, so the crystal may be unstable against one.", "Through its 6 F, Tl shares corners with 6 Tl (Tl–F–Tl 162°). That count leaves out K.", "The relaxed crystal is itself among the listed phases, one from Alexandria.", "No moments survive from a start with parallel spins.", "Its Fermi level lies about 1.7 eV above a gap of about 1.5 eV, with 1 electron between them for every 17 atoms.", "In our runs, under 1% of the halogen-rich crystals that began from a measured structure were metals without moments. So the real crystal may distort, split its valences or take moments, and have a gap, though HSE06 seldom opened one in such a metal's own structure."]}, "run_times": {"relaxation_and_ground_state": ["The learned potential PET-MAD, first guess at the structure, which DFT may not use (17 atoms): 12 s on 4 vCPUs (AMD EPYC).", "Our DFT code, r²SCAN single point, 5 runs (17 atoms): from 8 s (4×4×4 k-mesh, light settings) to 17 s (256 k-points) on 4 vCPUs (Intel Xeon), summing to 57 s.", "Our DFT code, r²SCAN relaxation (17 atoms, 5×5×5 k-mesh, 6 steps): 8 s on 16 vCPUs (Intel Xeon).", "Our DFT code, r²SCAN relaxation (17 atoms, 4×4×4 k-mesh, 4 steps): 19 s on 4 vCPUs (Intel Xeon).", "Our DFT code, r²SCAN single point with band energies (17 atoms, 6×6×6 k-mesh, bands at 59 k-points): 13 s on 16 vCPUs (Intel Xeon).", "Our DFT code, r²SCAN single point with density of states (17 atoms, 4×4×4 k-mesh, 8×8×8 k-mesh for the density of states): 11 s on 16 vCPUs (Intel Xeon).", "Our DFT code, r²SCAN+SOC single point with density of states (17 atoms, 4×4×4 k-mesh, 8×8×8 k-mesh for the density of states): 25 s on 16 vCPUs (Intel Xeon).", "Together these used 21 vCPU-minutes."]}}